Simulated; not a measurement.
{"formula": "Nb4SiSb2", "space_group": "I4/mcm", "property": "Bader charges", "method": {"name": "r²SCAN, with Bader's analysis of the density", "program": "our DFT code", "known_error": "In our tests on over 100 crystals, our DFT code's and VASP's mean charges of an element differed by 0.01 e in the median, and by about 0.3 e at most, in perchlorates, where our DFT code's match a calculation with all the electrons."}, "notes": ["A Bader charge is not an oxidation state: in a salt it's usually smaller, and in an alloy it also counts how the atoms share the space.", "Our own script averages the atoms' charges, and gives any maximum of the density on a bond between two like atoms of a non-metal or metalloid to those atoms.", "Electrons between the atoms, as in an electride, count as an atom's unless the density has a maximum there.", "The values leave out spin–orbit coupling."], "structure": {"cell": {"a": 10.449, "c": 4.921}, "sites": [["Nb", "16k", 0.0842, 0.205, 0], ["Si", "4a", 0, 0, 0.25], ["Sb", "8h", 0.1423, 0.6423, 0]], "relaxed_in": "r²SCAN", "starting_structure": "a calculated one, made by putting other elements into a structure from the Materials Project or the Crystallography Open Database and relaxing it with the learned potential PET-OMat"}, "values": {"mean_charges_e": {"Nb": 0.74, "Si": -1.09, "Sb": -0.93}, "mean_basin_volumes_Å3": {"Nb": 15.9, "Si": 15.2, "Sb": 27.8}}, "ground_state": {"method": "r²SCAN", "program": "our DFT code", "energy_above_hull_meV_per_atom": 0, "magnetic_order": "none"}, "run_times": {"this_property": ["Our DFT code, r²SCAN single point with Bader charges (14 atoms, 320 k-points): 41 s on 4 vCPUs (AMD EPYC)."]}}